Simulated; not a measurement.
{"material": "amorphous Si₇₀P₃₀ oxide", "family": "silicate glasses and oxynitrides", "design": {"base": "Si", "second": "P", "second_percent": 30, "third": null, "third_percent": 0, "fourth": null, "fourth_percent": 0, "nitrogen": 0}, "nominal_atomic_percent": {"O": 68.25, "P": 9.52, "Si": 22.22}, "method": "One cell of this glass, which learned potentials quenched from the melt and DFT then relaxed. One cell's values scatter about the glass's. Springs kept the hot anions from pairing. So fast a quench leaves more disorder than a real glass has, and the composition may really crystallise or unmix. VASP then calculated the cells in r²SCAN+rVV10 at one k-point, without spin. A cell counts as relaxed if no force is over 0.15 eV/Å. A learned potential proposes how the ions follow a strain or a field, and directions in which it slides are pinned. That can leave one cell's modulus a fifth too high. The moduli are Voigt's averages, an upper bound. Neighbours are counted within 1.32 times the cation's usual distance to its three nearest anions, and their means are over the cations. The mean bond length averages each kind of bond's median. The formation energy is from the elements' crystals and molecules, whose runs had their own cutoff and k-meshes, with no correction. The electrons' responses are plain r²SCAN's. The spectrum is of independent electrons on a finer mesh, with the empty bands raised by HSE06's shift. Tauc's line is fitted where α is 30,000 to 200,000 per cm, and no gap is given where it ends well below the cells' lowest transitions. The index is at 633 nm, from ε∞ in a finite field, with that spectrum's dispersion.", "check_against_measurements": {"summary": "Against measurements on dense films and bulk glasses of oxides and oxynitrides, this method's mean error, and its root-mean-square error in a change, were: density 1% low and 5% (45 cases); Young's modulus 18% low and 21% (29 cases); index 1% high and 3% (34 cases); dielectric constant κ 3% low and 37% (76 cases); Tauc gap 13% low and 23% (31 cases, and 1 with no value). Over amorphous materials of all sorts, they were 1% high and 2% for 50 bond lengths, and 1% high and 13% for 53 coordination numbers. No formation energy or thermal conductivity was compared.", "properties": {"density": {"bar": "met", "least_change_taken_as_resolved": "12%"}, "Young's modulus": {"bar": "missed, with an error in a change of 21% (23% among films), against a bar of 11% and 64% for predicting no change", "least_change_taken_as_resolved": "26%"}, "refractive index": {"bar": "missed, with an error in a change of 4.1% among films, against a bar of 3.5% and 19% for predicting no change", "least_change_taken_as_resolved": "7%"}, "dielectric constant κ": {"bar": "missed, with an error in a change of 37% (45% among films), against a bar of 15% and 90% for predicting no change", "least_change_taken_as_resolved": "45%"}, "Tauc gap": {"bar": "missed, with an error in a change of 23%, against a bar of 9% and 39% for predicting no change", "least_change_taken_as_resolved": "26%"}, "mean bond length": {"bar": "missed, with an error in a change of 2.7% among films, against a bar of 2% and 22% for predicting no change", "least_change_taken_as_resolved": "4%"}, "mean coordination number": {"bar": "missed, with an error in a change of 13% (15% among films), against a bar of 10% and 69% for predicting no change", "least_change_taken_as_resolved": "17%"}}}, "atoms_in_the_cell": {"O": 69, "P": 10, "Si": 22}, "density_g_per_cm3": 2.384, "youngs_modulus_gpa": 73.764, "mean_coordination": 4.062, "mean_bond_length_angstrom": 1.6, "formation_energy_ev_per_atom": -2.702, "static_dielectric_constant": 4.271, "refractive_index": 1.497, "tauc_gap_ev": 7.851, "bulk_modulus_gpa": 44.383, "shear_modulus_gpa": 30.157, "electronic_dielectric_constant": 2.217, "hse06_gap_between_levels_at_gamma_ev": 6.313, "failures": [], "structure_from_the_learned_potential": {"cubic_cell_side_angstrom": 11.157, "positions_angstrom": {"O": [[4.249, 4.727, 7.301], [7.459, 8.392, 5.034], [8.328, 5.62, 8.334], [5.36, 11.11, 5.637], [2.055, 9.008, 1.871], [2.232, 6.748, 3.152], [9.85, 9.084, 4.929], [8.909, 10.355, 7.506], [8.573, 9.211, 2.833], [4.602, 0.008, 8.067], [6.963, 2.796, 11.153], [9.531, 0.95, 0.359], [10.938, 5.177, 7.343], [2.789, 4.519, 10.787], [7.932, 3.962, 3.964], [7.469, 9.014, 0.438], [4.339, 2.642, 0.691], [2.124, 0.035, 9.065], [7.972, 7.959, 9.261], [0.228, 7.009, 5.583], [2.752, 2.661, 5.575], [1.246, 0.2, 2.376], [0.774, 7.134, 0.778], [2.605, 10.698, 6.497], [10.273, 6.86, 9.83], [0.44, 0.579, 5.225], [5.982, 10.799, 2.974], [1.605, 2.34, 8.041], [8.219, 5.176, 0.021], [1.574, 9.618, 4.25], [6.476, 3.939, 8.276], [4.851, 7.388, 7.351], [5.524, 8.606, 9.724], [8.104, 10.867, 4.553], [9.83, 2.449, 5.188], [5.548, 4.163, 4.818], [5.051, 2.172, 6.903], [2.927, 4.301, 3.617], [6.546, 5.779, 6.55], [8.234, 3.906, 6.572], [4.977, 8.705, 1.691], [9.66, 7.693, 7.348], [5.076, 8.429, 4.001], [10.605, 5.015, 0.57], [4.227, 2.904, 9.267], [1.358, 4.845, 5.366], [6.052, 3.56, 2.409], [10.219, 1.298, 2.938], [3.977, 6.515, 9.564], [3.504, 10.579, 3.1], [6.896, 0.772, 7.485], [7.276, 10.504, 9.482], [2.082, 1.991, 10.543], [3.302, 6.844, 0.804], [5.265, 5.014, 0.266], [7.04, 7.167, 2.307], [0.479, 9.403, 6.637], [3.227, 8.959, 8.557], [3.878, 6.257, 5.264], [9.242, 3.279, 1.547], [7.788, 1.133, 2.273], [6.556, 1.946, 4.328], [9.438, 7.42, 1.157], [0.007, 1.075, 9.568], [4.762, 6.074, 2.845], [8.675, 1.289, 8.954], [0.893, 2.892, 3.864], [10.048, 5.068, 4.956], [9.723, 3.269, 10.239]], "P": [[8.027, 0.037, 8.303], [0.055, 5.498, 5.947], [5.43, 0.664, 6.905], [2.007, 10.216, 2.85], [7.382, 4.845, 7.436], [8.391, 9.312, 4.402], [6.421, 3.454, 3.877], [1.464, 1.459, 9.191], [9.279, 4.2, 0.281], [2.054, 3.55, 4.675]], "Si": [[9.752, 1.654, 10.095], [7.046, 8.985, 10.047], [10.509, 6.619, 0.266], [5.51, 7.484, 2.694], [1.264, 10.424, 5.652], [5.788, 3.477, 0.74], [9.137, 7.025, 8.707], [3.456, 5.85, 3.763], [10.976, 1.711, 4.276], [10.554, 8.311, 6.188], [7.083, 0.585, 3.595], [4.908, 3.417, 7.938], [4.854, 6.009, 6.515], [9.191, 1.654, 1.764], [3.111, 10.463, 8.008], [4.403, 7.87, 8.821], [4.85, 9.707, 3.003], [8.124, 8.168, 1.646], [2.072, 7.391, 1.664], [3.877, 5.718, 10.966], [3.352, 3.006, 10.641], [9.025, 3.819, 5.145]]}}, "structure_relaxed_by_dft": {"cubic_cell_side_angstrom": 11.227, "positions_angstrom": {"O": [[4.343, 4.839, 7.381], [7.381, 8.352, 5.063], [8.45, 5.727, 8.315], [5.668, 0.045, 5.848], [1.543, 8.78, 1.927], [2.158, 6.666, 3.27], [9.784, 9.051, 5.039], [8.499, 10.228, 7.351], [8.565, 9.127, 2.911], [4.561, 0.209, 8.136], [7.189, 3.542, 11.219], [9.722, 0.946, 0.306], [11.034, 5.193, 7.365], [2.935, 4.569, 10.788], [8.093, 3.99, 3.987], [7.565, 8.903, 0.493], [4.656, 2.878, 0.664], [2.03, 0.173, 8.986], [8.068, 7.989, 9.334], [0.263, 7.073, 5.661], [2.73, 2.65, 5.677], [0.979, 11.206, 2.319], [0.541, 6.52, 0.984], [2.638, 10.793, 6.473], [10.331, 6.781, 10.011], [0.466, 0.58, 5.173], [5.759, 10.947, 3.0], [1.984, 2.635, 8.26], [8.448, 5.521, 0.042], [1.634, 9.656, 4.255], [6.615, 4.068, 8.292], [4.874, 7.501, 7.447], [5.633, 8.747, 9.753], [8.031, 10.819, 4.517], [9.977, 2.513, 5.281], [5.71, 4.113, 4.857], [5.212, 2.292, 6.944], [3.024, 4.285, 3.747], [6.607, 5.895, 6.583], [8.326, 4.036, 6.562], [5.077, 8.679, 1.556], [9.893, 7.794, 7.543], [4.973, 8.518, 3.89], [10.407, 4.544, 0.462], [4.534, 3.01, 9.36], [1.41, 4.887, 5.418], [6.247, 3.812, 2.421], [10.223, 1.42, 2.982], [3.924, 6.774, 9.697], [3.309, 10.4, 2.637], [6.914, 0.924, 7.944], [7.511, 10.538, 9.709], [2.477, 1.934, 10.649], [3.076, 6.89, 0.87], [5.272, 5.392, 0.343], [7.031, 7.104, 2.378], [0.465, 9.527, 6.61], [3.304, 9.187, 8.608], [3.974, 6.314, 5.312], [8.914, 3.113, 1.511], [7.893, 0.741, 2.128], [6.725, 1.953, 4.09], [9.526, 7.299, 1.366], [0.217, 1.603, 9.747], [4.71, 6.11, 2.857], [9.166, 0.897, 8.868], [0.942, 2.924, 3.907], [10.193, 5.134, 4.965], [9.242, 3.145, 10.129]], "P": [[8.068, 11.147, 8.387], [0.106, 5.554, 5.988], [5.572, 0.791, 7.087], [1.785, 10.074, 2.738], [7.493, 4.976, 7.435], [8.338, 9.264, 4.462], [6.595, 3.497, 3.876], [1.683, 1.672, 9.306], [8.835, 4.025, 0.188], [2.088, 3.562, 4.762]], "Si": [[9.885, 1.666, 10.103], [7.168, 8.993, 10.17], [10.237, 6.192, 0.351], [5.499, 7.498, 2.668], [1.298, 10.503, 5.62], [5.89, 3.943, 0.828], [9.282, 7.074, 8.844], [3.457, 5.875, 3.843], [11.055, 1.762, 4.295], [10.63, 8.373, 6.263], [7.078, 0.467, 3.492], [5.056, 3.537, 7.97], [4.92, 6.14, 6.595], [9.228, 1.537, 1.733], [3.114, 10.666, 8.009], [4.444, 8.064, 8.897], [4.761, 9.727, 2.799], [8.186, 8.053, 1.729], [1.753, 7.157, 1.754], [3.801, 5.921, 11.054], [3.608, 3.104, 10.681], [9.174, 3.886, 5.18]]}}, "run_times": ["melt and quench on the learned potential PET-MAD-S 1.6 (with VASP's single points, to correct its pressure), 6 runs (101 to 104 atoms): 3,618 to 8,738 s each on 4 vCPUs (AMD EPYC, Intel Xeon).", "r²SCAN+rVV10 relaxation in VASP, 6 runs (101 to 104 atoms): 290 to 965 s each on 16 vCPUs (AMD EPYC, Intel Xeon).", "r²SCAN response to a field in VASP, 4 runs (101 to 104 atoms): 1,064 to 1,726 s each on 16 vCPUs (AMD EPYC, Intel Xeon).", "r²SCAN response to a field in VASP (again, by damped steps, as the Born charges had missed their sum rule), 2 runs (101 to 104 atoms): 2,290 to 2,429 s each on 16 vCPUs (AMD EPYC).", "r²SCAN+rVV10 force constants in VASP, 4 runs (101 to 104 atoms): 451 to 688 s each on 16 vCPUs (AMD EPYC).", "r²SCAN+rVV10 elastic constants in VASP, 5 runs (101 to 104 atoms): 725 to 1,408 s each on 16 vCPUs (AMD EPYC, Intel Xeon).", "HSE06 levels in VASP, 4 runs (101 to 104 atoms): 146 to 244 s each on 16 vCPUs (AMD EPYC, Intel Xeon).", "r²SCAN optical spectrum in VASP, 4 runs (101 to 104 atoms): 413 to 1,390 s each on 16 vCPUs (AMD EPYC).", "r²SCAN+rVV10 elastic constants in VASP, with no result: 1,233 s on 16 vCPUs (AMD EPYC)."]}